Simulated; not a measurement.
{"formula": "ZrCoGa5", "space_group": "P4/mmm", "property": "Bader charges", "method": {"name": "r²SCAN, with Bader's analysis of the density", "program": "our DFT code", "known_error": "In our tests on over 100 crystals, our DFT code's and VASP's mean charges of an element differed by 0.01 e in the median, and by about 0.3 e at most, in perchlorates, where our DFT code's match a calculation with all the electrons."}, "notes": ["Sites are numbered by element in the order of the structure's list, and are given only where an element's atoms differ by 0.05 e or more.", "A Bader charge is not an oxidation state: in a salt it's usually smaller, and in an alloy it also counts how the atoms share the space.", "Our own script averages the atoms' charges, and gives any maximum of the density on a bond between two like atoms of a non-metal or metalloid to those atoms.", "Electrons between the atoms, as in an electride, count as an atom's unless the density has a maximum there."], "structure": {"cell": {"a": 4.094, "c": 6.609}, "sites": [["Zr", "1a", 0, 0, 0], ["Co", "1b", 0, 0, 0.5], ["Ga", "1c", 0.5, 0.5, 0], ["Ga", "4i", 0, 0.5, 0.3061]], "relaxed_in": "r²SCAN", "starting_structure": "a calculated one from the Materials Project"}, "values": {"mean_charges_e": {"Zr": 1.34, "Co": -0.56, "Ga": -0.16}, "charges_of_unlike_sites_e": {"Ga1": -0.5, "Ga2": -0.07}, "mean_basin_volumes_Å3": {"Zr": 14.5, "Co": 13.3, "Ga": 16.6}}, "ground_state": {"method": "r²SCAN", "program": "our DFT code", "energy_above_hull_meV_per_atom": 0, "magnetic_order": "none"}, "run_times": {"this_property": ["Our DFT code, r²SCAN single point with Bader charges (7 atoms, 810 k-points): 19 s on 4 vCPUs (AMD EPYC)."]}}